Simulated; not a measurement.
{"formula": "AgHg2InS4", "space_group": "I-42m", "property": "surface energy and band edges", "of": {"face": "(1 0 1)", "termination": "half a plane of Ag, with S at 0.70 Å beneath it as cut"}, "method": {"name": "r²SCAN+rVV10 on a slab, with HSE06 for the band edges that are marked so", "program": "dft", "known_error": "In our tests on ten faces, ionisation energies were on average 0.4 eV off in HSE06 and 0.8 in r²SCAN, and up to 1.1 and 1.7 too low (MgO), and seven faces' affinities 0.3 and 0.4 eV off on average, and up to 0.9 and 1.2; the surface energy is untested."}, "notes": ["Those differ slightly, which adds to the error of any difference between the runs, and can by itself fail a check.", "The cut leaves half of one plane on each side, and a face that ends in a whole plane can have very different values.", "The cut breaks 5.3 Ag–S (2.53 Å) and 5.3 Hg–S (2.56 Å) bonds per nm², for the two new faces together.", "The slab is bare and stoichiometric. A learned potential (PET-OMat) chose its cut and starting positions, from which r²SCAN+rVV10 relaxed it, with its middle held. A reconstruction may have been missed.", "The values leave out spin–orbit coupling.", "The remaining notes are on the crystal's structure and ground state.", "r²SCAN+rVV10 puts Cu's and Ag's filled d levels too high, so such a compound's gap is typically 0.6 to 1.1 eV too narrow, and can close."], "caution": "Some of these results are doubtful; see the notes after them.", "values": {"surface_energy_J_per_m2": 0.41, "ionisation_energy_eV": 5.9, "electron_affinity_eV": 5.68, "ionisation_energy_hse06_eV": 6.29, "electron_affinity_hse06_eV": 5.4, "gap_at_face_eV": 0.22, "tensile_surface_stress_averaged_over_directions_N_per_m": -0.2, "outer_atoms_move_out_from_slab_middle_A": {"Ag": -1.04}}, "structure": {"cell": {"a": 5.88, "c": 11.528}, "sites": [["Ag", "2a", 0, 0, 0], ["Hg", "4d", 0, 0.5, 0.25], ["In", "2b", 0, 0, 0.5], ["S", "8i", 0.2457, 0.2457, 0.379]], "relaxed_in": "r²SCAN+rVV10", "starting_structure": "a calculated one from the Alexandria database", "slab": {"atoms": 64, "thickness_A": 21.0, "surface_cell": {"a": 5.88, "b": 12.94, "gamma": 90.0}}}, "ground_state": {"method": "r²SCAN+rVV10", "program": "dft", "energy_above_hull_meV_per_atom": 23, "magnetic_order": "none"}, "notes_on_the_results": {"notes": ["Relaxing moves Ag atoms by up to 1.2 Å, so the values are of a face that has rearranged, and may no longer end as it was cut."]}, "run_times": {"this_property": ["The learned potential PET-OMat, first guess at the structure, which DFT may not use (8 atoms): 11 s on 4 vCPUs (Intel Xeon).", "The learned potential PET-OMat, screening and relaxations of candidate slabs, 3 runs (at most 128 atoms): from 30 s (1 face) to 4.5 min (13 faces) on 16 vCPUs, summing to 6.3 min.", "r²SCAN+rVV10 relaxation in a fixed cell, 8 runs (cell with vacuum): from 22 s (24 atoms, 16 k-points, 4 steps) to 2.0 min (64 atoms, 8 k-points, 6 steps) on 16 vCPUs, summing to 8.0 min.", "r²SCAN+rVV10 single point, 10 runs (cell with vacuum): from 16 s (24 atoms, 16 k-points) to 66 s (64 atoms, 15 k-points) on 16 vCPUs (AMD EPYC), summing to 5.5 min.", "r²SCAN+rVV10 single point, 6 runs: from 17 s (8 atoms, 144 k-points) to 51 s (16 atoms, 105 k-points) on 4 vCPUs (AMD EPYC), summing to 3.1 min.", "r²SCAN+rVV10 single point with band energies, 4 runs (cell with vacuum): from 42 s (32 atoms, 25 k-points, bands at 28 k-points) to 2.2 min (64 atoms, 15 k-points, bands at 18 k-points) on 16 vCPUs (AMD EPYC), summing to 4.9 min.", "r²SCAN+rVV10 single point with band energies, 2 runs (8 atoms, bands at 1 k-point): 9 s (75 k-points) and 12 s (5×5×5 k-mesh) on 4 vCPUs (AMD EPYC).", "HSE06 single point (8 atoms, 75 k-points): 16 s on 16 vCPUs (AMD EPYC).", "HSE06 single point, 4 runs: from 30 s (8 atoms, 75 k-points) to 7.7 min (24 atoms, 9 k-points, cell with vacuum) on 16 vCPUs (AMD EPYC), summing to 20 min.", "HSE06 single point (48 atoms, 6 k-points, cell with vacuum): 31 min on 32 vCPUs (AMD EPYC).", "HSE06 single point with band energies (8 atoms, 75 k-points, bands at 3 k-points): 39 s on 16 vCPUs (AMD EPYC).", "Together these used 29 vCPU-hours.", "These runs were for 4 cuts of its faces together."]}}